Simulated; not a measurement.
{"formula": "MnP", "space_group": "Pnma", "property": "surface energy and work function", "of": {"face": "(0 0 1)", "termination": "P, with Mn at 0.75 Å beneath it as cut"}, "method": {"name": "r²SCAN on a slab", "program": "dft", "known_error": "In our r²SCAN tests on four faces of Fe and Ni, work functions were 0.25 to 1.0 eV too low, and Fe's mean surface energy matched measurement; other magnets' are untested."}, "notes": ["The slab was started in the crystal's magnetic order, and no other was tried at the face.", "The surface stress is rough: in our test on one face of a metal, it went from 0.8 to 1.9 N/m with the mesh and the thickness.", "The moments are sizes, for each element's outermost atoms, however deep those lie. Each is within a sphere whose radius is about 0.4 of its atom's shortest bond, so a change in that bond at the face changes the value by that alone.", "The cut breaks 23.8 Mn–P (2.29 to 2.39 Å) and 11.9 Mn–Mn (2.82 Å) bonds per nm², besides 11.9 P–P (2.66 Å) contacts, for the two new faces together.", "The slab is bare and stoichiometric. A learned potential (PET-OMat) chose its cut and starting positions, from which r²SCAN relaxed it. A reconstruction may have been missed, and no other thickness was tried.", "The remaining notes are on the crystal's structure and ground state.", "r²SCAN can give a metal moments that are too large, or that the real one lacks, and can choose the wrong order."], "caution": "The crystal's structure or ground state is in some doubt; see the notes after the results.", "structure": {"cell": {"a": 5.222, "b": 3.216, "c": 5.877}, "sites": [["Mn", "4c", 0.0037, 0.25, 0.1969], ["P", "4c", 0.1868, 0.25, 0.57]], "relaxed_in": "r²SCAN", "starting_structure": "a measured one from the Crystallography Open Database", "slab": {"atoms": 32, "thickness_A": 11.8, "surface_cell": {"a": 3.22, "b": 10.44, "gamma": 90.0}}}, "values": {"surface_energy_J_per_m2": 1.49, "work_function_eV": 5.18, "tensile_surface_stress_averaged_over_directions_N_per_m": -1.4, "outer_atoms_move_out_from_slab_middle_A": {"P": 0.21}, "moment_within_spheres_of_topmost_atoms_μB": {"Mn": 3.14}, "their_moment_within_spheres_in_the_crystal_μB": {"Mn": 2.08}}, "ground_state": {"method": "r²SCAN", "program": "dft", "energy_above_hull_meV_per_atom": 0, "magnetic_order": "antiferromagnetic"}, "notes_on_the_results": {"notes": ["The remaining notes are on the crystal's structure and ground state.", "In its magnetic order, a distortion shifts atoms by up to 0.02 Å, which is averaged out in the structure that is given."]}, "run_times": {"this_property": ["The learned potential PET-OMat, first guess at the structure, which DFT may not use (16 atoms): 17 s on 4 vCPUs (AMD EPYC).", "The learned potential PET-OMat, screening and relaxations of candidate slabs, 4 runs: from 49 s (at most 96 atoms, 1 face) to 2.5 min (at most 96 atoms, 13 faces) on 16 vCPUs, summing to 5.3 min.", "r²SCAN relaxation in a fixed cell, 4 runs (32 atoms, spin-polarised, cell with vacuum): from 41 s (48 k-points, 6 steps) to 3.5 min (48 k-points, 7 steps) on 16 vCPUs (AMD EPYC), summing to 8.1 min.", "r²SCAN single point, 7 runs (spin-polarised): from 26 s (16 atoms, 1,071 k-points) to 2.2 min (32 atoms, 119 k-points, cell with vacuum) on 16 vCPUs (AMD EPYC), summing to 7.6 min.", "Together these used 5.6 vCPU-hours.", "These runs were for 4 cuts of its faces together."]}}